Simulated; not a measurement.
{"formula": "Mg4NiCu", "space_group": "P4/mcc", "property": "electric field gradients and quadrupole couplings", "method": {"name": "r²SCAN", "program": "our DFT code", "known_error": "In our tests on 74 crystals, 83 quadrupole couplings of various elements lay typically 10% from the measured ones, and within 25% four times in five, though small ones can be far off."}, "notes": ["The gradients are for atoms at rest. Vzz is the tensor's principal value of largest size. A coupling is the size of eQVzz/h, for the isotope's tabulated quadrupole moment Q (Stone, IAEA, INDC(NDS)-0833, 2021).", "The gradient at Ni is less sure than the known error says. In our repeats of gradients over 0.3 × 10²¹ V/m² that passed our other checks, our DFT code's and VASP's sizes differed by over a quarter at 17 of 48 sites of Ni and 12 of 44 of Ir, against 4% of all others."], "caution": "Some of these results are doubtful; see the notes after them.", "structure": {"cell": {"a": 6.299, "c": 5.241}, "sites": [["Mg", "8m", 0.1648, 0.321, 0], ["Ni", "2a", 0, 0, 0.25], ["Cu", "2c", 0.5, 0.5, 0.25]], "relaxed_in": "r²SCAN", "starting_structure": "a calculated one from the Alexandria database"}, "values": {"sites": {"Mg": {"Vzz_1e21_V_per_m2": -1.65, "asymmetry": 0.75, "isotope": "25Mg", "quadrupole_coupling_size_MHz": 7.93, "highest_NQR_line_MHz": 2.19}, "Ni": {"Vzz_1e21_V_per_m2": -4.77, "asymmetry": 0.0, "isotope": "61Ni", "quadrupole_coupling_size_MHz": 18.7, "highest_NQR_line_MHz": 9.34}, "Cu": {"Vzz_1e21_V_per_m2": -3.89, "asymmetry": 0.0, "Vzz_axis": "along c (towards a neighbouring Cu)", "isotope": "63Cu", "quadrupole_coupling_size_MHz": 20.7, "highest_NQR_line_MHz": 10.3}}}, "ground_state": {"method": "r²SCAN", "program": "our DFT code", "energy_above_hull_meV_per_atom": 11, "magnetic_order": "none"}, "notes_on_the_results": {"notes": ["By Löwdin's projections, Cu's d orbitals hold 9.86 electrons, and dxy + dx²−y² − (dxz + dyz)/2 − dz² is +0.02, with z along the axis of Vzz. These counts move charge from anions to cations, so they compare only between sites with like neighbours, and to about 0.03 electron. A positive imbalance makes Vzz more positive, but uneven p orbitals, which aren't counted, often outweigh it.", "At Mg and Ni, a coarser mesh of k-points may change the gradient by up to a quarter, or by 0.04 × 10²¹ V/m² where it is small.", "The remaining notes are on the crystal's structure and ground state.", "The crystal lies 11 meV per atom above another structure of this formula, one from the Materials Project in space group P6_222."]}, "run_times": {"this_property": ["Our DFT code, r²SCAN single point with electric field gradients (12 atoms, 864 k-points): 14 s on 16 vCPUs (AMD EPYC).", "Our DFT code, r²SCAN single point with electric field gradients (12 atoms, 432 k-points): 21 s on 4 vCPUs (AMD EPYC).", "Our DFT code, r²SCAN single point (12 atoms, 432 k-points): 33 s on 4 vCPUs (AMD EPYC).", "Together these used 7.3 vCPU-minutes."]}}